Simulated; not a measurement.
{"formula": "Li2CeCmMo4O16", "space_group": "P-4", "property": "effective masses", "method": {"name": "r²SCAN+U without spin–orbit coupling or phonons, as the bare bands' conductivity masses, averaged over each edge's carriers at 300 K", "program": "The DFT code and BoltzTraP2 26.3.1"}, "notes": ["A carrier's mass is the harmonic mean over directions.", "The distance to the next band is the least at one k-point, among the states within 0.1 eV of the edge.", "A density-of-states mass is that of one band with both spins which would hold as many carriers.", "The moments are held in their order, which a real crystal may have lost at 300 K. Another order, even of nearly the same energy, can halve or double a heavy mass.", "Values are capped at 50 mₑ. A heavier mass is only rough, and the interpolation's noise can make it far too light.", "The calculated cell is nearly 2 copies of a smaller one. That folds the bands, so the next band can be the same one, brought from another wavevector.", "These masses can depend strongly on the U, and with the same U two codes differed by a quarter in one of our tests. Real carriers in such a crystal may hop as small polarons, which are left out.", "In reality an actinide's 5f bands are much changed by spin–orbit coupling and by correlation, which are left out, so the figures for any edge that is made of them are only a rough guide.", "The remaining notes are on the crystal's structure and ground state.", "Nearly all the compounds of Cm from which the hull is built are copies of like elements' compounds, so a missing competing phase is likelier than usual.", "In our tests on UO₂, CeO₂ and CeF₃, the gap in r²SCAN+U was about 1 to 3 eV too narrow (against the measured gaps in Chen and Kaltsoyannis, J. Phys. Chem. C 126, 11426, 2022; Lukens et al., Chemical Science, 2023; and Itoh et al., Journal of Luminescence, 2009).", "r²SCAN+U can choose the wrong magnetic order, or give one to a crystal that really has none."], "caution": "Some of these results are doubtful; see the notes after them.", "structure": {"cell": {"a": 5.248, "c": 11.339}, "sites": [["Li", "2g", 0, 0.5, 0.2699], ["Ce", "1a", 0, 0, 0], ["Cm", "1d", 0.5, 0.5, 0.5], ["Mo", "1b", 0, 0, 0.5], ["Mo", "1c", 0.5, 0.5, 0], ["Mo", "2g", 0, 0.5, 0.7469], ["O", "4h", 0.1496, 0.245, 0.4161], ["O", "4h", 0.1503, 0.7364, 0.8333], ["O", "4h", 0.2394, 0.3478, 0.6599], ["O", "4h", 0.2581, 0.6508, 0.0845]], "relaxed_in": "r²SCAN+U (U = 1 eV on Ce and 2.7 eV on Mo)", "starting_structure": "a guess, made by putting other elements into another crystal's structure, with its cell estimated from like compounds, by learned potentials and a fit to DFT's volumes"}, "values": {"electron_mass_mₑ": 2.1, "electron_masses_by_direction_mₑ": {"in the ab plane": 1.4, "along c": "over 50"}, "electron_density_of_states_mass_mₑ": 1.5, "effective_density_of_conduction_states_at_300_K_per_cm3": 4.8e+19, "distance_to_the_next_conduction_band_of_its_spin_eV": 0.26, "distance_to_the_conduction_bottom_of_the_other_spin_eV": 0.13, "hole_mass_mₑ": "over 50", "hole_masses_by_direction_mₑ": {"in the ab plane": "over 50", "along c": "over 50"}, "hole_density_of_states_mass_mₑ": 13, "effective_density_of_valence_states_at_300_K_per_cm3": 1.2e+21, "distance_to_the_next_valence_band_of_its_spin_eV": 2.13, "distance_to_the_valence_top_of_the_other_spin_eV": 2.78}, "ground_state": {"method": "r²SCAN+U", "program": "dft", "energy_above_hull_meV_per_atom": 10, "magnetic_order": "ferromagnetic", "kind_of_order_is_decided_in_this_method": false}, "notes_on_the_results": {"notes": ["Electrons: 1.44 mₑ in the ab plane and 53 along c, with a harmonic mean of 2.13. Their density-of-states mass, that of one band with both spins which would hold as many carriers as all their valleys do, is 1.53 mₑ. At the edge's own wavevector, the next band of its spin lies 0.31 eV higher. Among the states within 0.1 eV of the edge, that vertical distance falls to about 0.26 eV. The other spin's edge lies about 0.13 eV higher.", "Holes: 53 mₑ in the ab plane and 2600 along c, with a harmonic mean of 78. Their density-of-states mass, that of one band with both spins which would hold as many carriers as all their valleys do, is 13.1 mₑ. At the edge's own wavevector, the next band of its spin lies 2.39 eV lower. Among the states within 0.1 eV of the edge, that vertical distance falls to about 2.13 eV. The other spin's edge lies about 2.78 eV lower.", "The gap of these bands, 0.81 eV, is well under HSE06's, 2.30, so their edges may be other states than the real ones, or have other shapes.", "The conduction band may be cerium's 4f, which r²SCAN misplaces.", "The remaining notes are on the crystal's structure and ground state.", "The magnetic order is undecided, since the lowest states are too close to rank with confidence.", "The gap depends on the order: in r²SCAN+U and on the same k-points, another state, with opposed spins and no net moment, has a gap that is 0.09 eV wider."], "on_the_method": {"known_error": "We have no test on magnets or on bands as narrow as its holes', whose masses depend strongly on the functional and the U, and whose real carriers often hop as small polarons."}}, "run_times": {"this_property": ["r²SCAN+U single point with band energies, 5 runs (24 atoms, 150 k-points, spin-polarised): from 73 s (bands at 36 k-points) to 4.4 min (bands at 320 k-points) on 16 vCPUs (Intel Xeon), summing to 14 min.", "BoltzTraP2, band interpolation and Boltzmann transport (24 atoms, 8 bands, 179 irreducible k-points): 4 s on 4 vCPUs (Intel Xeon).", "Together these used 3.7 vCPU-hours."]}}